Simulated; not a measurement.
{"material": "amorphous B₅₃Si₄₇ at 2.061 g/cm³", "family": "covalent amorphous films", "design": {"base": "Si", "second": "B", "second_percent": 53, "third": null, "third_percent": 0, "fourth": null, "fourth_percent": 0, "packing": 87}, "nominal_atomic_percent": {"B": 53.0, "Si": 47.0}, "method": "Learned potentials (NEPs) cooled 6 melts of about 100 atoms (starting temperature 2300 to 2500 K) at 5 to 20 K/ps, at the design's density. Of several coolings of each, the amorphous one of lowest energy was annealed by the learned potential PET-MAD. The amorphous ones were 6 from NEP89. r²SCAN+rVV10 then relaxed each glass's atoms at 0 K. Springs hindered gas molecules from forming while it was hot, and where there is Si they also hinder any O from bonding to C or H. The density is an input. So fast a quench leaves far more dangling bonds than a real film has, and the composition may really crystallise or unmix. VASP then calculated the cells in r²SCAN+rVV10 at one k-point, without spin. A cell counts as relaxed if no force is over 0.15 eV/Å. A learned potential proposes how the ions follow a strain or a field, and directions in which it slides are pinned. That can leave one cell's modulus a fifth too high. The moduli are Voigt's averages, an upper bound. Neighbours are counted within 0.4 Å of the sum of their covalent radii but not across four-membered rings, and their means are over the atoms other than hydrogen. The mean bond length averages each kind of bond's median, and leaves out bonds to hydrogen. The formation energy is from the elements' crystals and molecules, whose runs had their own cutoff and k-meshes, with no correction. The electrons' responses are plain r²SCAN's. The spectrum is of independent electrons on a finer mesh, with the empty bands raised by HSE06's shift. The index is at 633 nm, from ε∞ in a finite field, with that spectrum's dispersion. A defect's absorption can pull a cell's index below √ε∞.", "check_against_measurements": {"summary": "Against measurements on deposited films, at their measured densities, this method's mean error, and its root-mean-square error in a change, were: Young's modulus 15% high and 31% (9 cases, and 4 with no value); index 31% high and 76% (10 cases, and 7 with no value); dielectric constant κ 4% low and 23% (13 cases, and 1 with no value). Over amorphous materials of all sorts, they were 1% high and 2% for 50 bond lengths, and 1% high and 13% for 53 coordination numbers. The index did no better than predicting no change. No formation energy or thermal conductivity was compared.", "properties": {"Young's modulus": {"bar": "missed, with an error in a change of 31%, against a bar of 22% and 143% for predicting no change", "least_change_taken_as_resolved": "37%"}, "dielectric constant κ": {"bar": "missed, with an error in a change of 23%, against a bar of 15% and 40% for predicting no change", "least_change_taken_as_resolved": "27%"}, "mean bond length": {"bar": "missed, with an error in a change of 2.7% among films, against a bar of 2% and 22% for predicting no change", "least_change_taken_as_resolved": "4%"}, "mean coordination number": {"bar": "missed, with an error in a change of 13% (15% among films), against a bar of 10% and 69% for predicting no change", "least_change_taken_as_resolved": "17%"}}, "failed": {"refractive index": "an error in a change of 76%, against a bar of 3.5% and 18% for predicting no change"}}, "caution": "Some of these results are doubtful; see the notes after them.", "density_g_per_cm3": {"mean": 2.061, "standard_error": 0.0, "cells": 6}, "youngs_modulus_gpa": {"mean": 134.099, "standard_error": 3.292, "cells": 6}, "mean_coordination": {"mean": 4.873, "standard_error": 0.023, "cells": 6}, "mean_bond_length_angstrom": {"mean": 2.029, "standard_error": 0.004, "cells": 6}, "formation_energy_ev_per_atom": {"mean": 0.322, "standard_error": 0.013, "cells": 6}, "pressure_gpa": {"mean": -4.768, "standard_error": 0.187, "cells": 6}, "reuss_lower_bound_on_youngs_modulus_gpa": 129.956, "neighbours": {"B": {"B": {"number": 4.239, "median_distance_angstrom": 1.799}, "Si": {"number": 1.365, "median_distance_angstrom": 2.079}}, "Si": {"B": {"number": 1.539, "median_distance_angstrom": 2.079}, "Si": {"number": 2.511, "median_distance_angstrom": 2.406}}}, "notes_on_the_results": {"remarks": ["Cell 1 gave no response to a field. Its ε∞ was very uneven or far too large, as a level in the gap can make it, and is left out.", "Cell 3 gave no response to a field. Its ε∞ was very uneven or far too large, as a level in the gap can make it, and is left out.", "Cell 4 gave no response to a field. Its gap in r²SCAN is under 0.25 eV, which is too narrow for a finite field.", "Cell 2's response to a field is kept, but is doubtful. Its gap in r²SCAN is under 0.25 eV on the spectrum's finer mesh, and defect levels often inflate such a cell's ε∞, which here is 16.5.", "The cells that count have small voids, as 4% of their volume lies over 2.5 Å from any atom.", "HSE06's highest filled and lowest empty levels at Γ, which may be a defect's, lie 0.67, 0.57, 0.35, 0.39 eV apart in the cells. It puts the six levels on each side of the gap 0.37 eV further apart, on average, than r²SCAN does."]}, "run_times": ["melt and quenches on learned NEPs in LAMMPS, and an anneal on PET-MAD-S 1.6, 6 runs (98 to 102 atoms): 4,674 to 7,760 s each on 4 vCPUs (AMD EPYC).", "r²SCAN+rVV10 relaxation in VASP, 6 runs (98 to 102 atoms): 407 to 1,359 s each on 16 vCPUs (AMD EPYC, Intel Xeon).", "r²SCAN response to a field in VASP, 3 runs (98 to 102 atoms): 1,373 to 1,684 s each on 16 vCPUs (AMD EPYC).", "r²SCAN+rVV10 force constants in VASP, 3 runs (98 to 102 atoms): 417 to 725 s each on 16 vCPUs (AMD EPYC).", "r²SCAN+rVV10 elastic constants in VASP, 6 runs (98 to 102 atoms): 699 to 1,069 s each on 16 vCPUs (AMD EPYC).", "HSE06 levels in VASP, 4 runs (98 to 102 atoms): 65 to 90 s each on 16 vCPUs (AMD EPYC, Intel Xeon).", "r²SCAN optical spectrum in VASP, 4 runs (98 to 102 atoms): 278 to 371 s each on 16 vCPUs (AMD EPYC).", "r²SCAN response to a field in VASP, with no result: 68 s on 16 vCPUs (AMD EPYC)."]}